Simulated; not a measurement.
{"formula": "AgScP2S6", "space_group": "P-31c", "property": "point defect", "of": {"defect": "P vacancy"}, "method": {"name": "r²SCAN+rVV10 supercell at one k-point, searched from several starting structures in PBEsol, corrected for its size, and set against HSE06's band edges", "program": "VASP 6.6.1, with our DFT code for the band edges and the permittivity, and pydefect 0.10.1 for the correction", "known_error": "This sort of defect wasn't checked systematically, but donors' levels deeper than 0.1 eV were 0.4 eV from measured ones on average, and anion vacancies' 0.6 eV; formation energies were 0.5 eV off for Schottky and Frenkel pairs, nearly all in halides, and a like calculation of neutral oxygen vacancies was 0.8 eV off."}, "notes": ["Charges from +3 to −1 were calculated, in a supercell of 60 atoms whose images lie 10.7 Å apart. There, at one mean-value k-point, away from Γ, VASP relaxed 14 defect structures with PBEsol, and then, with r²SCAN+rVV10, the best at each charge that the defect held. A relaxation stops, often at its first step in the second functional, once it is predicted to gain under 4 meV more in the first or 8 meV in the second, and that gain is counted. One that runs out of steps may have up to 50 meV left. The size correction (after Kumagai and Oba) uses a static permittivity of 5.4 to 12.4 by axis.", "The remaining notes are on the crystal's structure and ground state.", "r²SCAN+rVV10 puts Cu's and Ag's filled d levels too high, so such a compound's gap is typically 0.6 to 1.1 eV too narrow, and can close."], "caution": "Some of these results are doubtful; see the notes after them.", "structure": {"cell": {"a": 6.163, "c": 12.914}, "sites": [["Ag", "2c", "1/3", "2/3", 0.25], ["Sc", "2a", 0, 0, 0.25], ["P", "4f", "1/3", "2/3", 0.6644], ["S", "12i", 0.0303, 0.3383, 0.6209]], "relaxed_in": "r²SCAN+rVV10", "starting_structure": "a measured one from the Crystallography Open Database"}, "values": {"host_band_gap_eV": 2.96, "stable_charges": null, "transition_levels": [{"charges": "+1/0", "above_valence_band_eV": 1.49, "below_conduction_band_eV": 1.48}, {"charges": "0/-1", "above_valence_band_eV": 1.49, "below_conduction_band_eV": 1.47}], "formation_energy_with_fermi_level_at_valence_band_top_eV": {"+1": 0.64, "0": 2.12, "-1": 3.61}, "formation_energy_with_fermi_level_in_mid_gap_eV": 2.12, "growth_for_these_energies": {"favours_the_defect": "most", "chemical_potentials_from_elements_at_0_K_eV": {"P": -1.02}, "in_equilibrium_with": ["elemental S", "solid ScPS₄ from the Materials Project", "solid Ag₃PS₄ from the Materials Project"]}, "opposite_growth": {"chemical_potentials_from_elements_at_0_K_eV": {"P": 0.0}, "in_equilibrium_with": ["elemental P"], "adds_to_formation_energy_eV": 1.02}, "unpaired_electrons": {"+1": 0, "0": 1, "-1": 0}, "capture_of_a_carrier": {"charge_before": 0, "captures": "hole", "zero_phonon_line_eV": 1.49, "relaxation_energy_eV": 0.95, "mean_phonon_energy_meV": 18, "huang_rhys_factor": 53.6, "classical_barrier_to_nonradiative_capture_eV": 0.07, "emission_peak_if_radiative_eV": null, "emission_width_at_300_K_eV": null}}, "ground_state": {"method": "r²SCAN+rVV10", "program": "our DFT code", "energy_above_hull_meV_per_atom": 0, "magnetic_order": "none"}, "notes_on_the_results": {"notes": ["Aligned by the mean electrostatic potential, HSE06's valence-band top lies 0.46 eV below r²SCAN+rVV10's, and its conduction-band bottom 0.35 eV above r²SCAN+rVV10's, whose gap is 2.16 eV with the supercell's settings. Unless it is said below, a deep level stays put while those edges move, so its depth changes by that edge's shift.", "At a charge of +1, one S atom nearby moves 1.9 Å, into the empty site, and then has 2 S at 2.02 to 2.05 Å and 1 P at 2.26 Å. At a charge of 0, with one unpaired electron and 72% of the atoms' spin on two S, one S atom nearby moves 1.6 Å, into the empty site, and then has 1 S at 2.02 Å and 1 P at 2.18 Å. At a charge of −1, one S atom nearby moves 1.0 Å, and then has 1 S at 2.09 Å and 1 Sc at 2.48 Å, while 2 other S atoms move 0.5 to 1.0 Å.", "At a charge of 0 the defect can capture a hole from the valence-band top, which frees 1.49 eV. The atoms then move, by 7.1 amu^½ Å in mass-weighted distance, and give 0.95 eV to phonons, so the emission peaks at 0.53 eV. Of that relaxation, 0.05 eV is the correction for the cell's size, mostly for the ions' polarisation beyond it. The motion and its forces are only those within the cell. By the forces that set off that motion, the phonons' mean energy is 18 meV, and so the Huang–Rhys factor is 54. That makes the band 0.31 eV wide at half its height in the cold, and 0.53 eV at 300 K. The two states' parabolas cross 0.07 eV up, which is the classical barrier to capture without light. Any error in HSE06's gap passes into these energies. Stiff modes rule the phonons' mean energy, so the Huang–Rhys factor is a lower bound. By these energies so much of what the capture frees goes to phonons that it would hardly give light, so its peak and width are only for information. The hole is taken from its band's edge, though by this method it first traps itself in this crystal, by perhaps 0.20 eV, which would lower the zero-phonon line by as much. In our tests in GaN, this method's emission peaks were 0.15 to 0.9 eV too low.", "A separate search, for the crystal's doping limits, found this defect lower, with a formation energy at the valence-band top of 9.09 eV at a charge of −3, 13.02 eV at −5 and 16.91 eV at −6. So which charges are stable isn't settled, nor is any level or energy that this undercuts.", "These numbers aren't settled, and are only for information. The charges that came out stable are +1, 0 and −1.", "The charge 0 is stable by only 0.01 eV, which is within this method's error, so it may not be stable at all. At a charge of +1 it has in effect become S on P's site beside a vacancy of S. No barrier to that change was calculated, so a plain vacancy may persist, with other levels. Only the nearest neighbours are listed, so longer bonds may be left out. HSE06 often makes so wide a gap too narrow, by a few tenths of an eV or, in the widest, by over 2 eV, so levels may lie further from one edge or both than is given, and one just inside the true gap may be missed. The edges' error also passes into the formation energies of charged states, and of those with a shallow or localised carrier."]}, "run_times": {"this_property": ["Our DFT code, r²SCAN single point, 2 runs (20 atoms): 9 s (32 k-points) and 14 s (108 k-points) on 4 vCPUs (AMD EPYC).", "Our DFT code, r²SCAN single point with band energies, 3 runs (20 atoms, 32 k-points): from 7 s (bands at 31 k-points) to 9 s (bands at 26 k-points) on 16 vCPUs (AMD EPYC), summing to 24 s.", "Our DFT code, r²SCAN single point with band energies (20 atoms, 75 k-points, bands at 4 k-points): 10 s on 4 vCPUs (AMD EPYC).", "Our DFT code, HSE06 single point with band energies (20 atoms, 32 k-points, bands at 4 k-points): 1.7 min on 16 vCPUs (AMD EPYC).", "Our DFT code, r²SCAN DFPT Γ-point phonons, permittivity and Born charges with their ground state (20 atoms, 48 k-points, further k-points of its own for the field's response): 64 s on 16 vCPUs (AMD EPYC).", "pydefect, finite-size charge corrections, 15 runs: 2 to 4 s each on 4 vCPUs, summing to 40 s.", "Its runs, timed or not, include those on the perfect crystal, and any on an element, but not those behind its hull of competing phases."]}}